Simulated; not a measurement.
{"formula": "BiTiRuO6", "space_group": "P312", "property": "band gap and magnetic moments under pressure", "method": {"name": "r²SCAN, from cells of slightly less and more volume with the shape and atoms relaxed, at 0 K", "program": "dft", "known_error": "In our tests of r²SCAN on nine mostly stiff crystals without moments, the gap's dE/d ln V was on average 1.0 eV from the measured one and its dE/dP 7 meV per GPa, though a soft crystal's error per GPa can be many times that, and those tests say nothing of a magnet's slopes."}, "notes": ["The slopes leave out spin–orbit coupling, which can change them.", "The remaining notes are on the crystal's structure and ground state.", "With spin–orbit coupling a gap in r²SCAN is usually too narrow, so it needn't be nearer the real one than the gap without.", "The magnetic orders were compared without spin–orbit coupling, which is strong on Ru, and can change which is lowest.", "r²SCAN can choose the wrong magnetic order, or give one to a crystal that really has none."], "caution": "The crystal's structure or ground state is in some doubt; see the notes after the results.", "values": {"gap_slope_with_pressure_meV_per_GPa": -38.2, "gap_slope_with_log_volume_eV": 5.48, "least_direct_gap_slope_with_log_volume_eV": 5.48, "log_moment_slope_with_log_volume": 0.28, "hydrostatic_bulk_modulus_GPa": 143}, "structure": {"cell": {"a": 5.147, "c": 4.957}, "sites": [["Bi", "1a", 0, 0, 0], ["Ti", "1d", "1/3", "2/3", 0.5], ["Ru", "1f", "2/3", "1/3", 0.5], ["O", "6l", 0.3692, 0.0012, 0.2837]], "relaxed_in": "r²SCAN", "starting_structure": "a calculated one, made by putting other elements into a structure from the Materials Project or the Crystallography Open Database and relaxing it with the learned potential PET-OMat"}, "ground_state": {"method": "r²SCAN", "program": "dft", "energy_above_hull_meV_per_atom": 0, "band_gap_eV": 0.73, "band_gap_with_spin_orbit_eV": 0.53, "magnetic_order": "antiferromagnetic"}, "notes_on_the_results": {"notes": ["With 2% less and more volume (steps of 0.02 in ln V), and the shape and atoms relaxed, in the same magnetic order, the pressure changes by +2.97 and −2.76 GPa, which is a bulk modulus of 143 GPa. Each 1% of volume changes a by 0.21% and c by 0.59%.", "The r²SCAN gap changes by −111 meV when squeezed and by +108 meV when stretched, so dE/d ln V is 5.48 eV and dE/dP is −38.2 meV per GPa.", "The gap stays direct, so the least direct gap has nearly the same slope.", "The integral of the spin density's size, which is 0.32 μB per atom, changes by −0.59% when squeezed and by +0.51% when stretched, so d ln m/d ln V is 0.28.", "The remaining notes are on the crystal's structure and ground state.", "Without a U, the gap in r²SCAN of a compound with moments on an open d shell can be several times too narrow."]}, "run_times": {"this_property": ["r²SCAN relaxation in a fixed cell, 7 runs (18 atoms, 180 k-points, spin-polarised): from 47 s (4 steps) to 69 s (6 steps) on 16 vCPUs (AMD EPYC), summing to 6.8 min.", "r²SCAN single point with band energies, 3 runs (18 atoms, 180 k-points, spin-polarised): from 20 s (bands at 34 k-points) to 32 s (bands at 60 k-points) on 16 vCPUs (AMD EPYC), summing to 78 s.", "Together these used 2.2 vCPU-hours."]}}